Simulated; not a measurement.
{"formula": "Nb3S4", "space_group": "P6_3/m", "property": "barrier to an atom's migration", "of": {"atom": "S", "mechanism": "vacancy", "path": "the easiest"}, "method": {"name": "r²SCAN in a supercell, on paths from nudged elastic bands in the learned potential PET-MAD", "program": "The DFT code, with UPET 0.3.1 and ASE 3.30 for the paths"}, "notes": ["The barrier is the least energy, above the lowest form of one isolated vacancy, at which the hops that were found join into an endless path. The energy to make the vacancy, its binding to other defects, and zero-point motion are left out.", "The supercell has 56 atoms and repeats every 9.6 Å, with the crystal's lattice held. The vacancy is neutral, since the crystal is a metal.", "The potential's own figures and the size corrections come from structures that the learned potential PET-MAD relaxed and DFT didn't. The potential was trained on r²SCAN.", "Each energy has its own size correction, for the strain between the defect and its periodic copies, which the potential finds in a cell of 168 atoms.", "An element's sites are numbered in the order in which the structure lists them.", "The search follows a limited number of forms and hops, and can miss a lower path.", "Fixed settings of the search for hops, unless a run says otherwise: BFGS relaxes the defect's forms to 0.015 eV/Å or for 150 steps, whichever comes first. Each hop is first relaxed halfway along, in up to 5 of the roomiest ways past the atoms in between. Only hops that may bear on a barrier, and a few more, get a band, by one of those ways. Another way gets one only if its middle lies below that band's top, so a lower way can be missed. A band starts with 5 to 9 images between its ends, and has springs of 1 eV/Å² and the improved tangent. FIRE moves it to 0.3 eV/Å or for 25 steps, and then, with its top image climbing and looser limits for the others, to 0.04 eV/Å or for 80 steps. A band that passes a resting place is split there. A top image that hasn't settled is then moved on its own, by BFGS. A hop is given up if its ends relax to other places, if over 0.12 eV/Å is left on its top image, or if an atom jumps over 2.2 Å between images. In a larger cell BFGS relaxes each form and saddle to 0.01 eV/Å or for 110 steps, with a saddle kept from moving along its band. Any band still running 120 minutes into the search is stopped, and so is any relaxation at 180 minutes.", "Fixed settings of DFT's correction of a hop: it takes up to 10 quasi-Newton steps, which start from the potential's force constants and move no atom over 0.2 Å. They end once the next is predicted to change the energy by under 0.02 eV, or 0.06 after the last that is allowed, and that change is added. A saddle whose first forces reach 0.15 eV/Å (rms) is also tested by a step off it, if any step is left."], "structure": {"cell": {"a": 9.647, "c": 3.385}, "sites": [["Nb", "6h", 0.4851, 0.1117, 0.25], ["S", "2c", "1/3", "2/3", 0.25], ["S", "6h", 0.3461, 0.2881, 0.25]], "relaxed_in": "r²SCAN", "starting_structure": "a calculated one from the Materials Project"}, "values": {"barrier_eV": 2.2, "path_crosses_the_crystal": "along c", "hops_calculated_in_DFT": [{"between": "S1 and S2", "length_Å": 3.36, "saddle_above_the_lowest_form_eV": 2.2}], "neighbours_of_the_moving_atom": {"at_the_limiting_saddle": "3 Nb at 2.35 to 2.39 Å and 2 S at 2.75 to 3.21 Å", "nearest_other_atom_there": "Nb at 2.86 Å", "nearest_Nb_there_had_they_not_moved": "2.11 to 2.32 Å", "nearest_Nb_when_it_is_on_its_lattice_site": "4 at 2.46 to 2.64 Å"}, "size_correction_in_the_barrier_eV": 0.01, "by_the_learned_potential_alone": {"barrier_eV": 2.14, "energies_along_the_limiting_hop_without_size_correction_eV": [0.0, 0.45, 1.62, 2.13, 2.1, 2.0, 1.82, 1.07, 0.56], "limiting_hop_bows_by_Å": 0.5}}, "ground_state": {"method": "r²SCAN", "program": "dft", "energy_above_hull_meV_per_atom": 0, "magnetic_order": "none"}, "notes_on_the_results": {"notes": ["As the potential relaxes it, without DFT, the vacancy is lowest at S1. It is 0.57 eV higher at S2.", "On the potential's vacancy and saddle, r²SCAN found forces of 0.21 eV/Å (rms). Relaxing them in r²SCAN moved atoms by up to 0.10 Å. That took 1 step for the vacancy and 2 steps for the saddle.", "Of 8 candidate hops, the potential has a finished band for 5. With no correction for the cell's size, it has the limiting hop's top at 2.13 eV. The lowest hops that this calculation left to the potential are one from S2 to S2, of 3.39 Å along c, with its top at 2.70 eV; one from S2 to S2, of 3.53 Å, at 3.14 eV; one from S1 to S1, of 3.39 Å along c, at 3.49 eV. Those with no finished band include one from S2 to S2, of 4.03 Å, whose roughly relaxed middle lies at 4.64 eV.", "Joining hops into one network in all three directions takes 3.14 eV, by a calculation that rests partly on structures which only the potential relaxed.", "In the supercell the potential has 2.13 eV for the saddle that limits its own easiest path, and on the same structures, with no atom moved, a second potential, PET-OMat, has 1.99 eV."]}, "run_times": {"this_property": ["The learned potential PET-MAD, relaxations and nudged elastic bands for a vacancy's hops, then single points of the smaller cell in PET-OMat (55 atoms, at least 5 paths, minima and saddles relaxed again with 167 atoms): 3.6 min on 16 vCPUs (AMD EPYC).", "The learned potential PET-MAD, finite-difference Hessian to precondition DFT's steps, 2 runs (55 atoms): 41 to 53 s each on 4 vCPUs.", "r²SCAN single point, 6 runs (55 atoms, 75 k-points): 32 s to 2.2 min each on 16 vCPUs (AMD EPYC), summing to 9.3 min.", "Together these used 3.5 vCPU-hours."]}}